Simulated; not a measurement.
{"formula": "AgVF6", "space_group": "R-3m", "property": "Bader charges", "method": {"name": "r²SCAN, with Bader's analysis of the density", "program": "our DFT code", "known_error": "In our tests on over 100 crystals, our DFT code's and VASP's mean charges of an element differed by 0.01 e in the median, and by about 0.3 e at most, in perchlorates, where our DFT code's match a calculation with all the electrons."}, "notes": ["A Bader charge is not an oxidation state: in a salt it's usually smaller, and in an alloy it also counts how the atoms share the space.", "Our own script averages the atoms' charges, and gives any maximum of the density on a bond between two like atoms of a non-metal or metalloid to those atoms.", "The remaining notes are on the crystal's structure and ground state.", "r²SCAN puts Cu's and Ag's filled d levels too high, so such a compound's gap is typically 1 to 2 eV too narrow, and can close."], "caution": "The crystal's structure or ground state is in some doubt; see the notes after the results.", "values": {"mean_charges_e": {"Ag": 0.93, "V": 2.62, "F": -0.59}, "mean_basin_volumes_Å3": {"Ag": 18.1, "V": 5.7, "F": 12.7}}, "structure": {"cell": {"a": 7.071, "c": 6.917}, "sites": [["Ag", "3a", 0, 0, 0], ["V", "3b", 0, 0, 0.5], ["F", "18h", 0.1178, 0.8822, 0.6514]], "relaxed_in": "r²SCAN", "starting_structure": "a calculated one from the Alexandria database"}, "ground_state": {"method": "r²SCAN", "program": "our DFT code", "energy_above_hull_meV_per_atom": 24, "magnetic_order": "none"}, "notes_on_the_results": {"notes": ["The remaining notes are on the crystal's structure and ground state.", "The crystal lies 24 meV per atom above another structure of this formula, one from Alexandria in space group R-3."]}, "run_times": {"this_property": ["Our DFT code, r²SCAN single point with Bader charges (8 atoms, 432 k-points): 21 s on 4 vCPUs (Intel Xeon)."]}}